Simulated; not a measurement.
{"formula": "Sr2Pd12Ge7", "space_group": "P-6", "property": "orbital make-up of the electronic states", "method": {"name": "r²SCAN, with Löwdin's projections of the states", "program": "our DFT code", "known_error": "In our tests on 61 crystals, our DFT code and VASP agreed within 0.05 eV on a centre and 1 point on a share nine times in ten, but another choice of orbitals often changes a share by 10 to 60% of itself, and typically moves a centre by 0.1 eV, or by 0.3 for an early metal's d and 0.7 for a metal's p."}, "notes": ["Our DFT code projects the states on free atoms' orbitals, made orthogonal by Löwdin's method, and our own script averages over energy, so counts and shares are approximate.", "A shell's centre is the mean energy of the middle 80% of its filled states, over all its element's atoms, and its marks are the means around their 10% and 90% points. Its count includes its share of the bonds, so a formally empty shell has one too.", "Energies are from the Fermi level, and states are counted down to −12 eV, or −17 for Ge 4s and Ge 4p. A shell may have gaps between its marks, so its centre is a mean and needn't be a level. Weight in a distant band can pull a mark far out, and the centre too.", "Densities of states are of both spins, and are converged to about 5%, except beside narrow peaks and in dips. Those at the Fermi level are averaged over about 0.1 eV, so beside a steep edge they take in its tail.", "The rest of the states lies in shells that aren't named, such as most elements' outer s, or in no orbital, as between the atoms. Most metals' empty p shells aren't projected on, so their neighbours' counts and shares take in part of that weight.", "The empty d shell of Sr is projected on for the shares, and not for the counts.", "The d shell of Sr is wide enough to take in part of the neighbours' states, so its weight at the Fermi level can be too high."], "values": {"filled_shells": {"Pd 4d": {"electrons_per_atom": 9.3, "centre_eV": -3.38, "lower_mark_eV": -5.2, "upper_mark_eV": -1.8}, "Ge 4s": {"electrons_per_atom": 1.5, "centre_eV": -9.0, "lower_mark_eV": -10.3, "upper_mark_eV": -2.2}, "Ge 4p": {"electrons_per_atom": 2.9, "centre_eV": -3.63, "lower_mark_eV": -5.7, "upper_mark_eV": -0.5}}, "states_at_the_fermi_level_per_eV_per_atom": 0.48, "mean_states_per_eV_per_atom_in_ranges_from_the_fermi_level": {"−1.5 to 0 eV": 0.45, "−0.3 to 0 eV": 0.53, "0 to 0.3 eV": 0.31, "0 to 1.5 eV": 0.36}, "shares_at_the_fermi_level_percent": {"Ge 4p": 38, "Pd 4d": 37, "Sr 4d": 11, "Ge 4s": 5, "the rest": 9}, "states_at_the_fermi_level_per_eV_per_atom_of_its_element": {"Sr 4d": 0.56, "Pd 4d": 0.31, "Ge 4s": 0.073, "Ge 4p": 0.54}}, "structure": {"cell": {"a": 10.243, "c": 3.927}, "sites": [["Sr", "1a", 0, 0, 0], ["Sr", "1d", "1/3", "2/3", 0.5], ["Pd", "3j", 0.1055, 0.3917, 0], ["Pd", "3j", 0.3946, 0.214, 0], ["Pd", "3k", 0.0474, 0.7664, 0.5], ["Pd", "3k", 0.5358, 0.104, 0.5], ["Ge", "1e", "2/3", "1/3", 0], ["Ge", "3j", 0.0681, 0.6171, 0], ["Ge", "3k", 0.2641, 0.0412, 0.5]], "relaxed_in": "r²SCAN", "starting_structure": "a calculated one from the Alexandria database"}, "ground_state": {"method": "r²SCAN", "program": "our DFT code", "energy_above_hull_meV_per_atom": 8, "magnetic_order": "none"}, "notes_on_the_results": {"notes": ["Within 1.5 eV of the Fermi level the density of states, per eV and atom and averaged over about 0.1 eV, is highest (0.55) at −1.35 eV. Within 1.5 eV of the Fermi level it is lowest (0.25) at +0.30 eV."]}, "run_times": {"this_property": ["Our DFT code, r²SCAN single point with density of states, 2 runs (21 atoms, 144 k-points, 1,088-point k-mesh for the density of states): 1.9 to 2.0 min each on 16 vCPUs (Intel Xeon).", "Of these, the runs added for the analysis of the shells (methods run: r²SCAN) used 33 vCPU-minutes.", "Of these, the runs added for the analysis of the Fermi level (methods run: r²SCAN) used 31 vCPU-minutes.", "A calculation may also rest on runs that weren't added for it."]}}